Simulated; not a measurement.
{"formula": "YGa2", "space_group": "P6/mmm", "property": "relaxed structure and ground state", "method": {"name": "r²SCAN+rVV10", "program": "dft", "in_general": "The crystal is relaxed with density functional theory in a plane-wave PAW code, using r²SCAN+rVV10, with spin. That is r²SCAN, a meta-GGA functional, with the nonlocal rVV10 term for dispersion forces. DFT starts from a learned potential's guess (PET-MAD or PET-OMat) where that lies near the starting structure, and from the starting structure too where the guess goes far. A few collinear magnetic orders are tried wherever a moment survives, and the relaxation keeps the starting symmetry unless such an order lowers it. All this is at 0 K, for perfectly ordered crystals, without zero-point energy, spin–orbit coupling or a Hubbard U."}, "values": {"volume_Å3_per_atom": 20.58, "density_g_per_cm3": 6.14, "formation_energy_eV_per_atom": -0.788, "cohesive_energy_eV_per_atom": 4.26, "band_gap_eV": 0.0, "magnetic_order": "none"}, "structure": {"cell": {"a": 4.165, "c": 4.11}, "sites": [["Y", "1a", 0, 0, 0], ["Ga", "2d", "1/3", "2/3", 0.5]], "relaxed_in": "r²SCAN+rVV10", "starting_structure": "a measured one from the Crystallography Open Database", "before_relaxation": {"space_group": "P6/mmm", "cell": {"a": 4.217, "c": 4.111}, "sites": [["Y", "1a", 0, 0, 0], ["Ga", "2d", "1/3", "2/3", 0.5]]}}, "measured": ["Measured at an unlisted temperature: a = 4.217 Å and c = 4.111 Å (Yatsenko et al., Journal of the Less-Common Metals 64, 185, 1979; COD 1523117). The relaxed volume is 2.5% smaller."], "notes_on_the_results": {"notes": ["Relaxed YGa₂: space group P6/mmm, 3 atoms in the primitive cell, 20.58 Å³ per atom, 6.14 g/cm³", "Neighbours: Y has 12 Ga at 3.16 Å. Ga has 3 Ga at 2.40 Å and 6 Y at 3.16 Å.", "Formation energy: −0.788 eV per atom, from hcp Y (space group P6_3/mmc, ferromagnetic in r²SCAN+rVV10, unlike the real metal; the moments lower it by about 40 meV per atom) and α-Ga (space group Cmce).", "Magnetism: no moments. No lower state came from starting with parallel spins.", "Band gap (r²SCAN+rVV10): none, so it is a metal. The density of states at the Fermi level, averaged over about 0.1 eV, is 0.36 per eV per atom."]}, "run_times": {"this_calculation": ["r²SCAN+rVV10 single point, 4 runs (3 atoms): from 4 s (9×9×9 k-mesh, light settings) to 6 s (9×9×9 k-mesh, spin-polarised, light settings) on 4 vCPUs, summing to 21 s.", "r²SCAN+rVV10 relaxation (3 atoms, 9×9×9 k-mesh, 4 steps): 6 s on 4 vCPUs (Intel Xeon).", "r²SCAN+rVV10 relaxation (3 atoms, 16×16×16 k-mesh, 5 steps): 6 s on 16 vCPUs (AMD EPYC).", "r²SCAN+rVV10 single point with band energies (3 atoms, 10×10×10 k-mesh, bands at 278 k-points): 6 s on 4 vCPUs (Intel Xeon).", "Together these used 3.8 vCPU-minutes."]}}